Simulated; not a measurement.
{"formula": "Al2CTe", "space_group": "I-42d", "property": "electric field gradients and quadrupole couplings", "method": {"name": "r²SCAN", "program": "dft", "known_error": "In our tests on 74 crystals, 83 quadrupole couplings of various elements lay typically 10% from the measured ones, and within 25% four times in five, though small ones can be far off."}, "notes": ["The gradients are for atoms at rest. Vzz is the tensor's principal value of largest size. A coupling is the size of eQVzz/h, for the isotope's tabulated quadrupole moment Q (Stone, IAEA, INDC(NDS)-0833, 2021).", "Spin–orbit coupling is left out, which can move the gradients at and beside Te. In our tests it moved some heavy elements' by next to nothing, and Bi's in Bi₂Se₃ by over half.", "The remaining notes are on the crystal's structure and ground state.", "With spin–orbit coupling a gap in r²SCAN is usually too narrow, so it needn't be nearer the real one than the gap without."], "caution": "The crystal's structure or ground state is in some doubt; see the notes after the results.", "structure": {"cell": {"a": 5.453, "c": 10.042}, "sites": [["Al", "8d", 0.1352, 0.25, 0.125], ["C", "4a", 0, 0, 0], ["Te", "4b", 0, 0, 0.5]], "relaxed_in": "r²SCAN", "starting_structure": "a calculated one from the Alexandria database"}, "values": {"sites": {"Al": {"Vzz_1e21_V_per_m2": -6.86, "asymmetry": 0.37, "Vzz_axis": "at 22° to its shortest bond (to C)", "isotope": "27Al", "quadrupole_coupling_size_MHz": 24.3, "highest_NQR_line_MHz": 7.11}, "C": {"Vzz_1e21_V_per_m2": 0.48, "asymmetry": 0.0}, "Te": {"Vzz_1e21_V_per_m2": -12.3, "asymmetry": 0.0}}}, "ground_state": {"method": "r²SCAN", "program": "dft", "energy_above_hull_meV_per_atom": 103, "magnetic_order": "none"}, "notes_on_the_results": {"notes": ["By Löwdin's projections, Al's p orbital along the axis of Vzz holds 0.60 electrons, and the two across it 0.51 each on average. These counts move charge from anions to cations, so they compare only between sites with like neighbours, and to about 0.03 electron. In our tests an imbalance of under 0.2 electron followed the gradient poorly.", "The remaining notes are on the crystal's structure and ground state.", "Without spin–orbit coupling, a narrow gap in r²SCAN of a compound of Sb, Te, Hg or Tl can be too wide as well as too narrow."]}, "run_times": {"this_property": ["r²SCAN single point with electric field gradients (8 atoms, 245 k-points): 6 s on 4 vCPUs (AMD EPYC).", "r²SCAN single point (8 atoms, 245 k-points): 7 s on 4 vCPUs (AMD EPYC).", "Together these used 52 vCPU-seconds."]}}